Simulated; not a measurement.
{"material": "amorphous B₂O₃ on GaN", "family": "amorphous insulators on GaN and silicon carbide", "design": {"channel": "GaN", "host": "B", "guest": null, "share": 0.2, "nitrogen": 0}, "what": "band alignment of amorphous B₂O₃ on GaN(0001)", "method": "The line-up is the mean of 10 stacks in r²SCAN, and the insulator's edges are the median of 6 vibrating cells in dielectric-dependent PBE0. All were quenched with the learned potential PET-MAD. The channel's edges are HSE06's, with spin–orbit coupling. The code is our DFT code, but for the channel's lattice and spin–orbit shift and the permittivity, which are VASP's. The interfaces are abrupt, with no interlayer. A stack has a gap if r²SCAN gives it over 0.3 eV at its one k-point. The others are averaged in, and the barriers are unsound if they are the majority. The optical permittivity is from r²SCAN in VASP.", "check_against_measurements": {"summary": "Barriers for holes were compared with 18 photoemission values from three groups, mostly of simple oxides on GaN. A change of insulator within one group's values was 0.63 eV off, against 1.03 eV for predicting no change, but among the metal oxides alone it was hardly better than predicting no change. Barriers for electrons failed the same check (1.6 eV off, no better than no change), and oxynitrides, the interface's own dipole and the other properties are unchecked.", "properties": {"barrier for holes": {"bar": "missed, with an error in a change of 0.63 eV, where 0.5 was allowed and predicting no change gives 1.03", "least_change_taken_as_resolved": "0.65 eV"}}, "failed": {"barrier for electrons": "an error in a change of 1.63 eV, against a bar of 0.50 and 1.60 for predicting no change"}}, "known_limit": "Against 12 measured cases on GaN and SiC, ten of this method's conduction edges were within about 0.8 eV, as often high as low. MgO's was about 3 eV too low, and that of an oxide of Al and Ti 1.5 eV too high. So a change in the barrier for electrons between insulators was no better than predicting none.", "caveats": ["By our own rule, a cell is partly crystallised if its cations' strongest Bragg peak is over half a perfect crystal's. Glassy ones have 0.15 to 0.4 of it, and some lie between.", "The hybrid's gaps of these glasses can miss those of real films by about 2 eV either way. Silica's is 9.9 eV against a measured 8.9 (Afanas'ev and Stesmans, 2000), and MgO's barriers on GaN are 2.3 eV for holes and 0.1 for electrons, against a measured 1.2 and 2.8 (Supardan and colleagues, 2019)."], "percent_of_stacks_with_a_gap": 90.0, "channel_gap_ev": 3.154, "values": {"electron_barrier_ev": 4.689, "hole_barrier_ev": 2.54, "insulator_gap_ev": 10.384, "density_g_cm3": 1.553, "optical_permittivity": 1.93}, "standard_errors_of_sampling": {"electron_barrier_ev": 0.145, "hole_barrier_ev": 0.192, "insulator_gap_ev": 0.211, "density_g_cm3": 0.052, "optical_permittivity": 0.038}, "partly_crystallised_but_counted_with_the_rest": {"stacks": "0 of 10", "cells_of_the_glass": "0 of 6"}, "definitions": "The barrier for holes is the channel's valence edge less the insulator's, and that for electrons is the insulator's conduction edge less the channel's. By our own rule, the glass's valence edge passes over one filled level for every 20 anions, which in oxides usually puts it 0.2 to 0.7 eV under the highest, and with nitrogen can put it further. Its conduction edge passes over up to as many empty levels that are spread over fewer than ten atoms.", "run_times": ["r²SCAN and HSE06 on the channel's crystal in our DFT code (4 atoms): 11 s on 16 vCPUs (Intel Xeon).", "melt, quench and vibrations of the glass with PET-MAD, 6 runs (130 atoms): 1,594 to 1,760 s each on 4 vCPUs (Intel Xeon).", "r²SCAN relaxation of the glass in our DFT code, 6 runs (130 atoms): 505 to 1,236 s each on 16 vCPUs (AMD EPYC, Intel Xeon).", "levels of the glass in our DFT code, once with HSE06 and twice with dielectric-dependent PBE0, 6 runs (130 atoms): 222 to 370 s each on 16 vCPUs (AMD EPYC, Intel Xeon).", "melt and quench of the insulator on the channel with PET-MAD, 10 runs (317 atoms): 855 to 2,147 s each on 16 vCPUs (AMD EPYC, Intel Xeon).", "r²SCAN relaxation of the stack in our DFT code, 10 runs (407 atoms): 371 to 999 s each on 16 vCPUs (AMD EPYC, Intel Xeon)."]}